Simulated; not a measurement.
{"formula": "LaY14Mg", "space_group": "Amm2", "property": "orbital make-up of the electronic states", "method": {"name": "r²SCAN, with Löwdin's projections of the states", "program": "our DFT code", "known_error": "In our tests on 61 crystals, our DFT code and VASP agreed within 0.05 eV on a centre and 1 point on a share nine times in ten, but another choice of orbitals often changes a share by 10 to 60% of itself, and typically moves a centre by 0.1 eV, or by 0.3 for an early metal's d and 0.7 for a metal's p."}, "notes": ["Our DFT code projects the states on free atoms' orbitals, made orthogonal by Löwdin's method, and our own script averages over energy, so counts and shares are approximate."], "caution": "Some of these results are doubtful; see the notes after them.", "structure": {"cell": {"a": 11.196, "b": 8.468, "c": 11.179}, "sites": [["La", "2a", 0, 0, 0], ["Y", "2b", 0.5, 0, -0.0003], ["Y", "2b", 0.5, 0, 0.5584], ["Y", "4c", 0.2505, 0, 0.2092], ["Y", "4c", 0.2561, 0, 0.7712], ["Y", "4d", 0, 0.2244, 0.2638], ["Y", "4e", 0.5, 0.2101, 0.2791], ["Y", "8f", 0.2452, 0.2094, 0.4913], ["Mg", "2a", 0, 0, 0.53]], "relaxed_in": "r²SCAN", "starting_structure": "a calculated one from the Alexandria database"}, "values": {"filled_shells": null, "shares_at_the_fermi_level_percent": null}, "ground_state": {"method": "r²SCAN", "program": "our DFT code", "energy_above_hull_meV_per_atom": 78, "magnetic_order": "antiferromagnetic"}, "notes_on_the_results": {"notes": ["A run for this analysis departs from the ground state's: a moment differs by 0.16 μB. So one of the two isn't converged, or they are in different states. For that reason its figures, which follow, don't count as the crystal's values. Filled states per atom, of the shells that this analysis covers, with their centre, and in brackets their mean energies around the 10% and the 90% mark: La 5d, 2.7 electrons at −0.97 eV (−2.09 to −0.18); La 4f, 0.1 electrons at −0.39 eV (−1.21 to −0.05); Y 4d, 2.1 electrons at −0.86 eV (−1.98 to −0.16). Energies are from the Fermi level, and states are counted down to −12 eV, or −17 for La 5d and Y 4d. A shell may have gaps between its marks, and a little weight in a distant band can pull either one far out. The d shells of La and Y are wide enough to take in part of their neighbours' states, so their counts can be too high. The f shell of La is empty in the free atom, so what is counted in it is mixed in from other states, and depends much on the projection.", "A run for this analysis departs from the ground state's: a moment differs by 0.16 μB. So one of the two isn't converged, or they are in different states. For that reason its figures, which follow, don't count as the crystal's values. States at the Fermi level, per eV and per atom of each element: La 5d 0.992, La 4f 0.161 and Y 4d 0.858. So the states there are 6% La 5d, 1% La 4f, 78% Y 4d and 15% in other orbitals. The d shells of La and Y are wide enough to take in part of their neighbours' states, so their shares can be too high. All the states, of both spins, per eV and atom: 0.964 at the Fermi level. Below it they average 1.439 over 0.3 eV and 1.214 over 1.5 eV, and above it 1.397 and 1.406. Within 1.5 eV of the Fermi level, and averaged over about 0.1 eV, that density is highest (1.72) at +1.25 eV. It is lowest (0.89) at the lower end of that range.", "The remaining notes are on the crystal's structure and ground state.", "Started from a learned potential's guess instead, DFT relaxes the crystal into another form, with space group Amm2 and 33.17 Å³ per atom, which is 54 meV per atom lower, and which the energy above the hull doesn't count.", "DFT often gives a metal weak moments that the real one lacks, so this one's may not be real."]}, "run_times": {"this_property": ["Our DFT code, r²SCAN single point with density of states, 2 runs (32 atoms, 300-point k-mesh for the density of states, spin-polarised): 21 min (108 k-points) and 31 min (192 k-points) on 16 vCPUs (AMD EPYC)."]}}